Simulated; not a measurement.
{"material": "amorphous Fe₆₆Co₂₀Y₁₄", "nominal_atomic_percent": {"Co": 20.0, "Fe": 66.0, "Y": 14.0}, "how_its_cells_were_made": "The learned potential PET-OMat-S 1.0 cooled 4 melts of about 100 atoms (starting temperature 1600 to 1800 K) at 12 to 14 K/ps, with its pressure corrected to DFT's, to 45% of their starting temperature, and then to 300 K in a few ps. VASP, in r²SCAN at one k-point, with collinear spin from a ferromagnetic start, then relaxed each glass's atoms and volume at 0 K. So fast a quench leaves more disorder than a real glass has, and the composition may really crystallise or unmix.", "cell": "Number 4 of 4. One cell's values scatter about the glass's.", "atoms_in_the_cell": {"Co": 20, "Fe": 66, "Y": 14}, "structure": {"method": "A learned potential's quench, relaxed in r²SCAN by VASP.", "cubic_cell_side_angstrom": 11.269, "positions_angstrom": {"Co": [[3.6, 7.81, 2.36], [0.23, 8.06, 6.46], [2.9, 11.1, 7.03], [5.93, 9.61, 2.11], [0.04, 4.55, 9.64], [10.71, 8.56, 10.6], [7.05, 5.13, 11.07], [1.45, 9.56, 10.68], [2.1, 3.45, 9.55], [8.42, 9.23, 9.29], [5.05, 9.89, 6.88], [9.35, 1.11, 7.73], [7.05, 4.36, 8.88], [1.03, 10.05, 5.63], [0.67, 10.76, 3.35], [1.21, 0.52, 9.49], [7.26, 4.9, 3.92], [7.45, 10.9, 7.39], [7.22, 2.12, 7.92], [10.45, 7.15, 2.17]], "Fe": [[6.24, 7.2, 0.95], [7.89, 5.92, 1.83], [1.81, 3.49, 2.6], [8.64, 7.02, 3.74], [0.33, 0.38, 7.2], [11.27, 2.4, 8.72], [8.72, 7.46, 0.03], [5.89, 5.97, 7.53], [9.29, 7.55, 6.05], [5.16, 7.8, 5.88], [1.68, 4.86, 0.42], [1.58, 7.42, 1.08], [2.05, 1.99, 7.61], [1.85, 1.1, 2.11], [10.22, 9.05, 4.2], [2.97, 4.43, 4.78], [9.21, 3.62, 7.76], [3.4, 1.37, 9.41], [7.28, 8.29, 7.37], [3.57, 6.02, 6.88], [11.19, 2.06, 3.67], [3.44, 6.94, 4.44], [5.91, 7.46, 3.39], [8.33, 5.95, 7.61], [2.75, 8.54, 6.55], [5.35, 0.56, 8.23], [6.99, 0.26, 0.91], [6.95, 9.31, 11.23], [5.62, 3.02, 4.59], [1.58, 4.26, 7.19], [10.94, 6.29, 0.01], [9.1, 5.4, 9.88], [7.08, 4.17, 6.36], [10.96, 9.28, 1.71], [9.69, 9.87, 6.94], [10.46, 0.21, 5.13], [9.89, 7.62, 8.53], [6.05, 0.66, 3.36], [0.22, 0.07, 0.44], [8.25, 8.74, 2.06], [11.01, 2.63, 6.26], [5.47, 0.77, 5.79], [9.16, 10.29, 0.13], [3.36, 10.04, 8.97], [4.53, 7.81, 8.28], [1.36, 8.29, 3.84], [0.5, 4.26, 4.75], [0.92, 9.58, 8.22], [5.97, 9.52, 9.03], [1.56, 5.89, 3.06], [2.77, 0.17, 0.04], [2.13, 9.79, 1.74], [10.28, 10.8, 9.31], [7.19, 6.6, 5.53], [1.55, 6.31, 5.77], [4.05, 2.34, 2.96], [6.89, 7.08, 9.63], [5.16, 11.03, 10.63], [4.48, 0.42, 1.62], [5.18, 5.36, 5.14], [3.25, 2.71, 0.66], [0.94, 2.46, 0.2], [10.76, 5.57, 7.13], [10.88, 6.56, 4.47], [7.53, 0.15, 9.68], [9.22, 4.96, 5.32]], "Y": [[6.87, 3.02, 2.04], [8.29, 2.01, 5.19], [10.23, 4.39, 2.24], [9.32, 0.34, 2.48], [4.35, 5.3, 9.98], [7.37, 9.69, 4.81], [4.53, 3.25, 7.24], [5.8, 2.4, 10.43], [3.89, 9.99, 4.14], [4.08, 8.51, 11.14], [1.58, 6.92, 8.97], [4.36, 5.16, 2.19], [9.25, 2.31, 10.59], [2.24, 1.55, 4.95]]}}, "density": {"method": "The volume that VASP's r²SCAN gave after the learned potential's quench.", "known_error": "Against 31 measured amorphous metals it was 3% high on average, and its root-mean-square error in a change was 9%.", "g_per_cm3": 7.09}}